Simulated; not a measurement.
{"formula": "TiSi2", "space_group": "P6_222", "property": "surface energy and work function", "of": {"face": "(1 0 -1 1)", "terminations": ["2 Si, with Si at 0.61 Å beneath it as cut", "Si, with TiSi at 0.53 Å beneath it as cut"]}, "method": {"name": "r²SCAN on a slab", "program": "dft", "known_error": "In our r²SCAN tests, work functions were 0.2 eV too low on average and up to 0.7 (37 faces of 16 crystals), and five elements' mean surface energies within 21% of measurement; compounds' are untested."}, "notes": ["The surface stress is rough: in our test on one face of a metal, it went from 0.8 to 1.9 N/m with the mesh and the thickness.", "The cut breaks 30.3 Ti–Si (2.58 to 2.76 Å), 19.3 Si–Si (2.55 to 2.76 Å) and 5.5 Ti–Ti (3.21 Å) bonds per nm², for the two new faces together.", "The slab's two sides differ, so its energy and stress are their means, and any pair of numbers is in the order of the terminations.", "The slab is bare and stoichiometric. A learned potential (PET-OMat) chose its cut and starting positions, from which r²SCAN relaxed it, with its middle held. A reconstruction may have been missed, and no other thickness was tried."], "caution": "Some of these results are doubtful; see the notes after them.", "values": {"mean_surface_energy_J_per_m2": 1.92, "work_function_eV": [4.94, 4.27], "mean_tensile_surface_stress_averaged_over_directions_N_per_m": 0.7, "outer_atoms_move_out_from_slab_middle_A": [{"Si": {"least": -0.09, "greatest": 0.2}}, {"Si": -0.2}]}, "measured": ["Measured on TiSi2 (Fddd): work function 4 eV.", "Measured on TiSi2 (Fddd): work function 3.95 eV.", "Measured on TiSi2 (Fddd): work function 4.1 eV."], "structure": {"cell": {"a": 4.708, "c": 6.555}, "sites": [["Ti", "3c", 0.5, 0, 0], ["Si", "6i", 0.1615, 0.323, 0]], "relaxed_in": "r²SCAN", "starting_structure": "a calculated one from the Materials Cloud three-dimensional crystals database, as copied in the data set Massive Atomic Diversity", "slab": {"atoms": 27, "thickness_A": 10.4, "surface_cell": {"a": 4.71, "b": 8.07, "gamma": 73.0}}}, "ground_state": {"method": "r²SCAN", "program": "dft", "energy_above_hull_meV_per_atom": 38, "magnetic_order": "none"}, "notes_on_the_results": {"notes": ["Relaxing forms new Si–Si bonds of 2.51 Å in place of severed ones.", "It moves Si atoms by up to 1.3 Å, so the values are of a face that has rearranged, and may no longer end as it was cut.", "Another cut of this face gives 1.6 J/m².", "The remaining notes are on the crystal's structure and ground state.", "The crystal lies 38 meV per atom above another structure of this formula, one from the Materials Project in space group Cmcm."]}, "run_times": {"this_property": ["The learned potential PET-OMat, first guess at the structure, which DFT may not use (9 atoms): 8 s on 4 vCPUs (Intel Xeon).", "The learned potential PET-OMat, screening and relaxations of candidate slabs, 3 runs (at most 112 atoms): from 23 s (1 face) to 5.4 min (14 faces) on 16 vCPUs, summing to 6.6 min.", "r²SCAN relaxation in a fixed cell, 5 runs (cell with vacuum): from 12 s (18 atoms, 64 k-points, 6 steps) to 53 s (54 atoms, 24 k-points, 7 steps) on 16 vCPUs (AMD EPYC), summing to 3.0 min.", "r²SCAN single point, 6 runs: from 12 s (18 atoms, 144 k-points, cell with vacuum) to 47 s (27 atoms, 84 k-points, cell with vacuum) on 16 vCPUs (AMD EPYC), summing to 3.6 min.", "r²SCAN single point, 3 runs (9 atoms): from 14 s (1,440 k-points) to 99 s (1,596 k-points) on 4 vCPUs (AMD EPYC), summing to 2.7 min.", "Together these used 3.7 vCPU-hours.", "These runs were for 5 cuts of its faces together."]}}